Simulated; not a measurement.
{"formula": "In7AlAs8", "space_group": "F-43m", "property": "point defect", "of": {"defect": "As on In's site", "site": ["In", "4a", 0, 0, 0]}, "method": {"name": "r²SCAN+rVV10 supercell at one k-point, searched from several starting structures in PBEsol, corrected for its size, and set against HSE06's band edges", "program": "VASP 6.6.1, with our DFT code for the band edges and the permittivity, and pydefect 0.10.1 for the correction", "known_error": "This sort of defect wasn't checked systematically, but donors' levels deeper than 0.1 eV were 0.4 eV from measured ones on average, and anion vacancies' 0.6 eV; formation energies were 0.5 eV off for Schottky and Frenkel pairs, nearly all in halides, and a like calculation of neutral oxygen vacancies was 0.8 eV off."}, "notes": ["Only the nearest neighbours are listed, so longer bonds may be left out."], "caution": "Some of these results are doubtful; see the notes after them.", "values": {"host_band_gap_eV": 0.69, "stable_charges": [2, 1, 0], "further_charges_may_be_stable": true, "transition_levels": [{"charges": "+2/+1", "above_valence_band_eV": null, "below_conduction_band_eV": null}, {"charges": "+1/0", "above_valence_band_eV": 0.61, "below_conduction_band_eV": 0.09}], "formation_energy_with_fermi_level_at_valence_band_top_eV": {"+2": null, "+1": 0.65, "0": 1.26}, "formation_energy_with_fermi_level_in_mid_gap_eV": 1.0, "growth_for_these_energies": {"favours_the_defect": "most", "chemical_potentials_from_elements_at_0_K_eV": {"As": 0.0, "In": -0.72}, "in_equilibrium_with": ["the phases into which the crystal would decompose, in its place", "elemental As", "solid InAlAs₂ from Alexandria"]}, "opposite_growth": {"chemical_potentials_from_elements_at_0_K_eV": {"As": -0.72, "In": 0.0}, "in_equilibrium_with": ["the phases into which the crystal would decompose, in its place", "elemental In", "solid InAlAs₂ from Alexandria"], "adds_to_formation_energy_eV": 1.44}, "unpaired_electrons": {"+2": 0, "+1": 1, "0": 0}}, "structure": {"cell": {"a": 12.055}, "sites": [["In", "4a", 0, 0, 0], ["In", "24g", 0.0007, 0.25, 0.25], ["Al", "4b", 0.5, 0.5, 0.5], ["As", "16e", 0.3804, 0.3804, 0.3804], ["As", "16e", 0.875, 0.875, 0.875]], "relaxed_in": "r²SCAN+rVV10", "starting_structure": "an ordered model of a disordered alloy, made by putting other elements into a structure from the Materials Project or the Crystallography Open Database and relaxing it with the learned potential PET-OMat"}, "ground_state": {"method": "r²SCAN+rVV10", "program": "our DFT code", "energy_above_hull_meV_per_atom": 8, "magnetic_order": "none"}, "notes_on_the_results": {"notes": ["Charges from +2 to 0 were calculated, in a supercell of 64 atoms whose images lie 12.1 Å apart. There, at one mean-value k-point, away from Γ, VASP relaxed eight defect structures with PBEsol, and then, with r²SCAN+rVV10, the best at each charge that the defect held. A relaxation stops, often at its first step in the second functional, once it is predicted to gain under 4 meV more in the first or 8 meV in the second, and that gain is counted. One that runs out of steps may have up to 50 meV left. The size correction (after Kumagai and Oba) uses a static permittivity of 13.7, from our DFT code's perturbation theory with r²SCAN. That functional gives this crystal a direct gap of only 0.43 eV, so the permittivity is a rough one, from a coarse k-mesh that avoids the points of high symmetry. Of two sites it is on the one that is lowest at a charge of +2, by 0.24 eV in PBEsol. Its other charges were started only there, and on another site its levels may differ.", "Aligned by the mean electrostatic potential, HSE06's valence-band top lies 0.15 eV below r²SCAN+rVV10's, and its conduction-band bottom 0.14 eV above r²SCAN+rVV10's, whose gap is 0.40 eV with the supercell's settings. Unless it is said below, a deep level stays put while those edges move, so its depth changes by that edge's shift.", "It isn't clear whether one of its orbitals shifts with a band edge from r²SCAN to HSE06, which leaves its level (+2/+1) unsettled.", "At a charge of +2, it has 4 As at 2.47 Å, where In had 4 As at 2.61 Å. At a charge of +1, with one unpaired electron and 60% of the atoms' spin on four As, it has 4 As at 2.50 to 2.53 Å, where In had 4 As at 2.61 Å. At a charge of 0, it has 4 As at 2.53 to 2.59 Å, where In had 4 As at 2.61 Å.", "These energies put the crystal 8 meV per atom above its competing phases of other formulas, which is within the functional's error, so it is taken as level with them, which narrows the chemical potentials' range or fixes them.", "At a charge of +2 the defect can capture an electron from the conduction-band bottom, which frees 0.39 eV. Its luminescence isn't settled, since its level (+2/+1) turns on whether one of its orbitals moves with a band edge, which is in doubt, so these numbers are only for information. The atoms then move, by 2.8 amu^½ Å in mass-weighted distance, and give 0.18 eV to phonons, so the emission peaks at 0.21 eV. Of that relaxation, 0.03 eV is the correction for the cell's size, mostly for the ions' polarisation beyond it. The motion and its forces are only those within the cell. By the forces that set off that motion, the phonons' mean energy is 21 meV, and so the Huang–Rhys factor is 8.5. That makes the band 0.14 eV wide at half its height in the cold, and 0.23 eV at 300 K. The two states' parabolas cross 0.06 eV up, which is the classical barrier to capture without light. Any error in HSE06's gap passes into these energies.", "No run was made at a negative charge, since the search stops where PBEsol shows no level of the defect's own for more electrons, so such a state isn't ruled out. Not every starting structure settled in the search for a distortion that traps an electron at a charge of +2, so a lower state at a charge of +1 may have been missed.", "These numbers aren't settled, and are only for information. With the Fermi level at the valence-band top, the formation energy came out at 0.34 eV at a charge of +2. Counted from the valence-band top, the runs put the level (+2/+1) at 0.31 eV.", "The remaining notes are on the crystal's structure and ground state.", "In r²SCAN+rVV10, a gap as narrow as this crystal's is often half the real one, or less."]}, "run_times": {"this_property": ["Our DFT code, r²SCAN single point, 2 runs (16 atoms): 6 s (3×3×3 k-mesh) and 12 s (5×5×5 k-mesh) on 4 vCPUs (AMD EPYC).", "Our DFT code, r²SCAN single point with band energies (16 atoms, 4×4×4 k-mesh, bands at 32 k-points): 15 s on 16 vCPUs (AMD EPYC).", "Our DFT code, r²SCAN single point with band energies, 2 runs (16 atoms, 4×4×4 k-mesh): 10 s (bands at 2 k-points) and 15 s (bands at 4 k-points) on 4 vCPUs (AMD EPYC).", "Our DFT code, HSE06 single point (16 atoms, 4×4×4 k-mesh): 91 s on 16 vCPUs (AMD EPYC).", "Our DFT code, r²SCAN DFPT permittivity and Born charges with their ground state (16 atoms, 3×3×3 k-mesh): 1.9 min on 16 vCPUs (AMD EPYC).", "Our DFT code, r²SCAN DFPT Γ-point phonons with their ground state (16 atoms, 3×3×3 k-mesh): 11 min on 16 vCPUs (AMD EPYC).", "pydefect, finite-size charge corrections, 8 runs: 1 to 3 s each on 4 vCPUs (AMD EPYC), summing to 21 s.", "Its runs, timed or not, include those on the perfect crystal, and any on an element, but not those behind its hull of competing phases."]}}